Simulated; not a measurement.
{"formula": "Sr2NpTiO6", "space_group": "C2/m", "property": "magnetic ground state among collinear orders", "method": {"name": "r²SCAN+U (U = 1 eV on Np and 1.4 eV on Ti)", "program": "dft", "known_error": "Our tests don't give its error for the magnetic order of a compound of Np or Pu, and it can choose the wrong order, or give one to a crystal that really has none."}, "notes": ["The moments are spins alone, and a site's is that within a sphere whose radius is about 0.4 of its atom's shortest bond.", "The values with spin–orbit coupling rest on a further run, with no atom moved and the spins started along c. All the others leave it out. A small change in an actinide's spin doesn't show that the coupling matters little.", "The moments on neptunium are the spins alone, without the orbital moment, which opposes the spin and is usually as large or larger. The real moments on neptunium, and their order, may be quite different, or they may vanish.", "With spin–orbit coupling a gap in r²SCAN+U is usually too narrow, so it needn't be nearer the real one than the gap without."], "caution": "Some of these results are doubtful; see the notes after them.", "structure": {"cell": {"a": 9.992, "b": 5.81, "c": 5.862, "beta": 124.98}, "sites": [["Sr", "4i", 0.2472, 0, 0.7351], ["Np", "2a", 0, 0, 0], ["Ti", "2d", 0, 0.5, 0.5], ["O", "4i", 0.2659, 0, 0.1816], ["O", "8j", 0.047, 0.2622, 0.3138]], "relaxed_in": "r²SCAN+U (U = 1 eV on Np and 1.4 eV on Ti)", "starting_structure": "a calculated one from the Open Quantum Materials Database"}, "values": {"magnetic_order": "antiferromagnetic", "kind_of_order_is_decided_in_this_method": true, "net_moment_μB_per_formula_unit": 0.0, "site_moments_μB": {"Np": [2.57, -2.57]}, "with_spin_orbit": {"sizes_of_spin_moments_μB": {"Np": 2.43}}, "without_it_on_the_same_k_points": {"sizes_of_spin_moments_μB": {"Np": 2.57}}, "list_of_orders": [{"order": "the ground state's order (spins opposed in all of the Np–Np pairs at 5.78 Å, none at 5.81 Å, none at 5.85 Å and all at 5.86 Å)", "energy_meV_per_magnetic_atom": -2.2}, {"order": "spins opposed in half of the Np–Np pairs at 5.78 Å, all at 5.81 Å, half at 5.85 Å and none at 5.86 Å", "energy_meV_per_magnetic_atom": -2.1}, {"order": "spins opposed in half of the Np–Np pairs at 5.78 Å, all at 5.81 Å, half at 5.85 Å and all at 5.86 Å", "energy_meV_per_magnetic_atom": -2.0}, {"order": "spins opposed in none of the Np–Np pairs at 5.78 Å, none at 5.81 Å, all at 5.85 Å and all at 5.86 Å", "energy_meV_per_magnetic_atom": -2.0}, {"order": "parallel spins", "energy_meV_per_magnetic_atom": 0}]}, "ground_state": {"method": "r²SCAN+U", "program": "dft", "energy_above_hull_meV_per_atom": 54}, "notes_on_the_results": {"notes": ["By their coarse meshes of k-points, the list's energies can be several meV off.", "The crystal's relaxation began in space group P-1 with 10 atoms in the primitive cell, and ended within 0.03 Å of the higher symmetry of space group C2/m.", "Spins are opposed in all of the Np–Np pairs at 5.78 Å and in none at 5.81 Å.", "This is the lowest state found from seven collinear starts. The list's distances and energies, per Np, are from rougher runs with fewer k-points, on the structure relaxed from parallel spins. With the two compared states relaxed and with the full k-points, this state lies 0.7 meV per Np below parallel spins. The list leaves out further states, from −1.3 up.", "The electrons with a U may settle in several states, and this is the lowest that a search found in this cell."]}}